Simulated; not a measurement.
{"formula": "MgZn3", "space_group": "R-3m", "property": "orbital make-up of the electronic states", "method": {"name": "r²SCAN, with Löwdin's projections of the states", "program": "our DFT code", "known_error": "In our tests on 61 crystals, our DFT code and VASP agreed within 0.05 eV on a centre and 1 point on a share nine times in ten, but another choice of orbitals often changes a share by 10 to 60% of itself, and typically moves a centre by 0.1 eV, or by 0.3 for an early metal's d and 0.7 for a metal's p."}, "notes": ["Our DFT code projects the states on free atoms' orbitals, made orthogonal by Löwdin's method, and our own script averages over energy, so counts and shares are approximate.", "A shell's centre is the mean energy of the middle 80% of its filled states, over all its element's atoms, and its marks are the means around their 10% and 90% points. Its count includes its share of the bonds, so a formally empty shell has one too.", "In our tests against measurement (in arXiv:1505.05245 and arXiv:2007.11150), r²SCAN put the d states of Zn and Cd 1.6 to 3.2 eV too high.", "Energies are from the Fermi level, and states are counted down to −17 eV. A shell may have gaps between its marks, so its centre is a mean and needn't be a level. Weight in a distant band can pull a mark far out, and the centre too.", "Densities of states are of both spins, and are converged to about 5%, except beside narrow peaks and in dips. Those at the Fermi level are averaged over about 0.1 eV, so beside a steep edge they take in its tail."], "caution": "Some of these results are doubtful; see the notes after them.", "structure": {"cell": {"a": 5.127, "c": 25.16}, "sites": [["Mg", "3a", 0, 0, 0], ["Mg", "6c", 0, 0, 0.1425], ["Zn", "3b", 0, 0, 0.5], ["Zn", "6c", 0, 0, 0.3336], ["Zn", "18h", 0.1648, 0.8352, 0.2491]], "relaxed_in": "r²SCAN", "starting_structure": "a calculated one from the Alexandria database"}, "values": {"filled_shells": {"Zn 3d": {"electrons_per_atom": 10.0, "centre_eV": -8.07, "lower_mark_eV": -8.7, "upper_mark_eV": -7.5}}, "states_at_the_fermi_level_per_eV_per_atom": 0.25, "mean_states_per_eV_per_atom_in_ranges_from_the_fermi_level": {"−1.5 to 0 eV": 0.23, "−0.3 to 0 eV": 0.24, "0 to 0.3 eV": 0.28, "0 to 1.5 eV": 0.27}, "shares_at_the_fermi_level_percent": {"Zn 3d": 2, "the rest": 98}, "states_at_the_fermi_level_per_eV_per_atom_of_its_element": {"Zn 3d": 0.006}}, "ground_state": {"method": "r²SCAN", "program": "our DFT code", "energy_above_hull_meV_per_atom": 24, "magnetic_order": "none"}, "notes_on_the_results": {"notes": ["Within 1.5 eV of the Fermi level the density of states, per eV and atom and averaged over about 0.1 eV, is highest (0.33) at +1.20 eV. Within 1.5 eV of the Fermi level it is lowest (0.19) at −0.80 eV.", "The rest of the states lies in shells that aren't named, such as most elements' outer s, or in no orbital, as between the atoms. At the Fermi level it is so large that the named shells are a poor description. Most metals' empty p shells aren't projected on, so their neighbours' counts and shares take in part of that weight.", "The remaining notes are on the crystal's structure and ground state.", "The crystal's relaxation began in space group C2/m with 12 atoms in the primitive cell, and ended within 0.03 Å of the higher symmetry of space group R-3m.", "Learned potentials relaxed some other structures of this formula and put them higher, and DFT didn't calculate them, so one may still be lower."]}, "run_times": {"this_property": ["Our DFT code, r²SCAN single point with density of states (12 atoms, 405 k-points, 2,048-point k-mesh for the density of states): 46 s on 16 vCPUs (AMD EPYC)."]}}